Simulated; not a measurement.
{"material": "amorphous SiO₂/largely crystalline HfO₂ with an oxide layer of 75% Li and 25% V", "family": "dipole layers between amorphous silica and largely crystalline hafnia", "design": {"dopant": "V", "codopant": "Li", "share": 75}, "added_cations_1e14_per_cm2": {"Li": 5.44, "V": 1.81}, "method": "Learned potentials made this structure. NEP89 quenched the two films, and PET-MAD relaxed them, and then, with every mass set to 25 u, melted the middle of the stack at 5000 K, held it at 3200 K for 4.5 ps, cooled it to 1400 K in 9 ps and then to 100 K, and relaxed it. r²SCAN at 500 eV (PAW, Γ point, dipole correction) then relaxed it for up to 12 steps, towards 0.12 eV/Å. Atoms tagged 0 stayed where the potentials put them, and those tagged 2 moved as one body. The undoped stacks' and crystalline oxides' values were calculated beforehand in the DFT code, with the same PAW files. A threshold shift is the vacuum step of a blank, which is the same stack with a layer of HfO₂, less this stack's.", "check_against_measurements": "This method missed its check: for six elements, differences between mean shifts were 0.32 V off, where 0.25 was allowed and predicting no change gives 0.44. That supports a large change's direction, and not its size. The other quantities are unchecked. No measured shift was compared for Li. No measured shift was compared for V.", "limits": "There is no silicon channel, gate metal or fixed charge, and the layer was put at the interface by hand. The potentials have no explicit long-range electrostatics. PET-MAD's energies favour large dipoles more than r²SCAN's do, so it probably exaggerates differences between layers. The slab's free faces can set its gap. The melt's height is fixed by an assumed volume for each oxide, which the added thickness mostly repeats.", "note": "This is one small glass. Its step scatters from glass to glass by 0.6 to 1.2 V, depending on the layer, so only the mean of many is a prediction. A state's shares are as the DFT code divides it among the atoms, and another division would give other shares.", "zero_of_the_shifts": "The blank only adds HfO₂ to HfO₂, which should shift nothing, yet its vacuum step lies 0.26 ± 0.05 V from that of the stack with no layer, for an unknown cause. So the zero of these shifts is unsure by about that much, and those from the blank were mostly more negative than the measured ones.", "threshold_shift_of_all_cells_V": {"mean": -0.813, "standard_error": 0.087, "cells": 126, "mean_from_the_stack_with_no_layer": -0.547}, "r2SCAN": {"vacuum_step_hafnia_less_silica_eV": -0.344, "slab_gap_eV": 2.434, "highest_filled_state_shares": {"O": 0.95, "Si": 0.0, "Hf": 0.04, "Li": 0.0, "V": 0.0}, "lowest_empty_state_shares": {"O": 0.24, "Si": 0.0, "Hf": 0.03, "Li": 0.0, "V": 0.73}, "threshold_shift_V": -1.332, "largest_force_left_eV_per_angstrom": 0.295, "dopants": {"Li": {"effective_coordination_number": 3.08, "oxygen_bond_angstrom": 1.983, "share_of_its_oxygens_on_Si": 0.6, "share_of_its_oxygens_on_Hf": 0.73}, "V": {"effective_coordination_number": 3.84, "oxygen_bond_angstrom": 1.763, "share_of_its_oxygens_on_Si": 0.0, "share_of_its_oxygens_on_Hf": 1.0}}, "Si_O_Si_bridges": 41, "oxygens_on_one_Si": 13, "O_O_bonds": 0}, "structure_from_the_learned_potentials": {"cell_angstrom": [10.5, 10.5, 28.0], "elements": "O O O O Si O O Si Si Si O O Si O O O O Si Si O O O O O Si Si O Si O O O O O Si Si Si O Si Si Si Si O O O O O O Si O O O O O O O O O O Si Si Si O O Si O O Si O O O Si O O O Hf O O Hf O O O Hf O O Hf O Hf Hf O O O O Hf Hf Hf O O O Hf Hf O O O O O O O Hf Hf Hf Hf O O Hf Hf O O O O Hf O O Hf Hf O Hf O Hf O O O Hf O O O O O O Hf O O O O O Li Li O O Li O V O V Li O O O Li O Li", "tags": "0100101111100111011011101001101010000000011100100110101000010000011011102121121212222122211211122112222222111111122211111211211212121212222212111111111111111111", "positions_angstrom": [[6.782, 2.084, 7.435], [7.711, 8.012, 10.766], [2.41, 1.189, 8.232], [6.141, 0.869, 5.195], [0.961, 6.687, 12.006], [6.708, 7.78, 6.464], [5.055, 7.193, 12.558], [0.002, 2.076, 10.788], [10.154, 5.102, 9.71], [6.624, 10.334, 13.642], [9.012, 4.55, 19.257], [4.824, 8.987, 5.316], [7.979, 6.825, 6.882], [4.889, 2.193, 11.903], [4.596, 6.074, 10.027], [2.342, 3.07, 12.182], [10.348, 5.186, 8.117], [2.438, 0.409, 9.661], [8.28, 7.073, 9.724], [9.706, 1.882, 7.838], [1.349, 1.224, 10.519], [5.392, 10.066, 14.666], [0.346, 6.398, 10.465], [5.014, 4.557, 7.632], [5.193, 0.833, 11.092], [10.426, 5.354, 6.502], [1.465, 5.712, 6.05], [9.563, 4.932, 13.973], [2.079, 9.368, 9.298], [2.702, 5.34, 8.328], [10.488, 3.608, 10.204], [10.083, 3.88, 5.945], [10.153, 2.147, 12.345], [9.359, 0.531, 8.672], [7.016, 2.098, 5.822], [4.957, 0.007, 5.923], [5.346, 5.989, 5.374], [6.513, 0.741, 8.292], [1.21, 9.049, 7.956], [5.143, 7.518, 5.983], [9.977, 2.309, 6.291], [8.555, 5.506, 9.944], [1.007, 0.25, 13.808], [0.121, 5.607, 12.864], [9.336, 6.486, 6.006], [7.905, 10.429, 8.311], [3.792, 0.283, 10.512], [2.366, 6.455, 7.2], [0.948, 1.643, 5.956], [5.956, 10.31, 12.099], [6.119, 1.119, 9.799], [7.331, 5.355, 7.071], [0.794, 8.196, 12.636], [8.602, 1.874, 5.482], [3.845, 3.612, 9.94], [1.222, 7.476, 7.746], [6.362, 3.542, 5.422], [3.753, 7.246, 6.846], [2.174, 0.802, 6.636], [4.166, 6.221, 11.661], [5.979, 4.816, 6.352], [10.334, 9.829, 8.231], [5.356, 10.391, 7.521], [4.13, 4.898, 8.948], [1.809, 9.721, 6.608], [2.552, 6.433, 11.8], [3.814, 3.38, 11.588], [3.577, 0.885, 5.816], [9.342, 1.099, 10.177], [4.46, 4.711, 12.269], [1.028, 9.096, 14.042], [8.545, 7.534, 8.201], [7.686, 5.667, 20.978], [5.998, 4.326, 18.871], [2.434, 6.786, 21.275], [1.649, 2.422, 16.769], [8.161, 4.286, 13.504], [9.436, 1.534, 21.276], [5.851, 7.029, 18.889], [7.684, 8.193, 20.786], [7.992, 6.999, 17.242], [4.184, 4.202, 22.375], [4.176, 2.945, 20.792], [5.934, 8.158, 22.738], [2.434, 1.537, 21.276], [0.247, 4.816, 17.521], [5.936, 6.784, 21.27], [4.183, 9.451, 22.373], [2.437, 5.352, 22.805], [7.403, 9.429, 16.709], [9.536, 2.081, 18.973], [0.681, 8.192, 20.789], [7.744, 8.556, 18.602], [1.213, 2.32, 13.669], [4.338, 3.176, 18.696], [5.937, 5.35, 22.798], [0.682, 2.943, 20.794], [5.941, 9.62, 18.871], [4.406, 8.361, 15.267], [5.935, 1.535, 21.275], [9.435, 2.907, 22.746], [2.432, 8.159, 22.744], [5.934, 0.099, 22.801], [2.435, 0.101, 22.802], [4.184, 0.42, 20.983], [7.684, 2.942, 20.791], [2.572, 4.333, 18.576], [8.334, 8.003, 15.359], [7.643, 2.989, 18.578], [0.859, 3.004, 18.651], [4.091, 8.422, 18.633], [4.237, 1.809, 17.159], [3.908, 7.032, 16.978], [0.684, 9.448, 22.373], [7.685, 9.447, 22.372], [9.435, 0.097, 22.803], [7.541, 8.961, 13.72], [2.379, 9.562, 18.608], [2.46, 7.032, 19.167], [5.917, 0.441, 17.308], [9.473, 6.988, 19.147], [7.685, 0.418, 20.984], [2.128, 5.978, 17.377], [5.986, 5.785, 17.26], [9.434, 8.156, 22.741], [0.665, 8.55, 18.729], [0.772, 7.397, 17.131], [7.686, 4.201, 22.371], [5.963, 1.738, 19.116], [9.434, 5.35, 22.8], [2.414, 1.845, 19.209], [0.685, 4.199, 22.378], [7.82, 4.6, 17.127], [5.933, 2.91, 22.743], [6.017, 6.966, 15.418], [0.685, 0.416, 20.983], [0.687, 5.665, 20.984], [2.433, 2.909, 22.748], [9.436, 6.784, 21.271], [4.176, 8.195, 20.789], [3.149, 2.471, 14.604], [4.184, 5.669, 20.984], [9.139, 6.226, 14.901], [2.474, 8.606, 14.662], [6.239, 5.775, 13.637], [9.311, 0.039, 13.833], [9.457, 9.545, 18.658], [0.007, 3.664, 14.526], [8.263, 2.6, 12.766], [2.4, 4.763, 15.722], [3.077, 3.23, 16.075], [7.585, 1.105, 13.851], [9.21, 5.554, 17.968], [2.701, 0.696, 17.692], [4.377, 9.518, 16.877], [4.612, 4.266, 16.79], [7.28, 1.875, 16.916], [7.642, 2.532, 15.198], [10.1, 8.935, 14.877], [6.445, 8.313, 12.005]]}, "structure_after_r2SCAN": {"cell_angstrom": [10.5, 10.5, 28.0], "elements": "O O O O Si O O Si Si Si O O Si O O O O Si Si O O O O O Si Si O Si O O O O O Si Si Si O Si Si Si Si O O O O O O Si O O O O O O O O O O Si Si Si O O Si O O Si O O O Si O O O Hf O O Hf O O O Hf O O Hf O Hf Hf O O O O Hf Hf Hf O O O Hf Hf O O O O O O O Hf Hf Hf Hf O O Hf Hf O O O O Hf O O Hf Hf O Hf O Hf O O O Hf O O O O O O Hf O O O O O Li Li O O Li O V O V Li O O O Li O Li", "tags": "0100101111100111011011101001101010000000011100100110101000010000011011102121121212222122211211122112222222111111122211111211211212121212222212111111111111111111", "positions_angstrom": [[6.782, 2.084, 7.435], [7.66, 7.876, 10.728], [2.41, 1.189, 8.232], [6.141, 0.869, 5.195], [1.004, 6.604, 11.844], [6.708, 7.78, 6.464], [4.838, 7.396, 12.499], [0.104, 2.029, 10.828], [10.142, 5.026, 9.691], [6.871, 10.311, 13.367], [9.207, 4.384, 18.648], [4.824, 8.987, 5.316], [7.979, 6.825, 6.882], [4.936, 2.234, 11.85], [4.659, 6.096, 9.98], [2.386, 3.135, 12.204], [10.348, 5.186, 8.117], [2.489, 0.387, 9.643], [8.306, 6.98, 9.701], [9.706, 1.882, 7.838], [1.448, 1.203, 10.534], [5.715, 10.086, 14.493], [0.288, 6.389, 10.353], [5.014, 4.557, 7.632], [5.225, 0.883, 11.036], [10.426, 5.354, 6.502], [1.465, 5.712, 6.05], [9.69, 4.8, 13.774], [2.108, 9.354, 9.278], [2.702, 5.34, 8.328], [10.517, 3.554, 10.213], [10.083, 3.88, 5.945], [10.3, 2.03, 12.387], [9.359, 0.531, 8.672], [7.016, 2.098, 5.822], [4.957, 0.007, 5.923], [5.346, 5.989, 5.374], [6.513, 0.741, 8.292], [1.21, 9.049, 7.956], [5.143, 7.518, 5.983], [9.977, 2.309, 6.291], [8.535, 5.401, 9.896], [1.226, 0.168, 13.632], [0.242, 5.452, 12.669], [9.336, 6.486, 6.006], [7.905, 10.429, 8.311], [3.866, 0.265, 10.443], [2.366, 6.455, 7.2], [0.948, 1.643, 5.956], [6.005, 10.3, 11.938], [6.146, 1.224, 9.761], [7.331, 5.355, 7.071], [0.889, 8.124, 12.401], [8.602, 1.874, 5.482], [3.849, 3.643, 9.953], [1.222, 7.476, 7.746], [6.362, 3.542, 5.422], [3.753, 7.246, 6.846], [2.174, 0.802, 6.636], [4.176, 6.249, 11.591], [5.979, 4.816, 6.352], [10.334, 9.829, 8.231], [5.356, 10.391, 7.521], [4.13, 4.898, 8.948], [1.809, 9.721, 6.608], [2.562, 6.278, 11.588], [3.85, 3.43, 11.607], [3.577, 0.885, 5.816], [9.417, 1.077, 10.187], [4.577, 4.774, 12.234], [1.187, 9.015, 13.804], [8.545, 7.534, 8.201], [7.951, 5.428, 20.386], [6.247, 4.107, 18.239], [2.699, 6.547, 20.683], [1.82, 2.173, 15.985], [8.27, 4.206, 13.246], [9.701, 1.295, 20.684], [6.044, 6.789, 18.37], [7.949, 7.954, 20.194], [8.15, 6.797, 16.818], [4.449, 3.963, 21.783], [4.441, 2.707, 20.2], [6.199, 7.92, 22.146], [2.699, 1.298, 20.684], [0.566, 4.614, 17.061], [6.201, 6.546, 20.678], [4.448, 9.212, 21.781], [2.702, 5.113, 22.213], [7.681, 9.251, 16.229], [9.82, 1.896, 18.315], [0.946, 7.953, 20.197], [7.986, 8.398, 18.115], [1.404, 2.251, 13.794], [4.642, 2.884, 18.158], [6.202, 5.111, 22.206], [0.947, 2.704, 20.202], [6.163, 9.4, 18.306], [4.625, 8.155, 14.706], [6.2, 1.296, 20.683], [9.7, 2.668, 22.154], [2.697, 7.92, 22.152], [6.199, -0.14, 22.209], [2.7, -0.138, 22.21], [4.449, 0.181, 20.391], [7.949, 2.704, 20.199], [2.972, 3.987, 17.65], [8.472, 7.883, 14.914], [7.914, 2.758, 17.98], [1.158, 2.689, 17.916], [4.338, 8.175, 18.067], [4.496, 1.589, 16.622], [4.191, 6.788, 16.329], [0.949, 9.209, 21.781], [7.95, 9.208, 21.78], [9.7, -0.142, 22.211], [7.669, 8.884, 13.328], [2.617, 9.308, 18.107], [2.718, 6.72, 18.543], [6.14, 0.202, 16.673], [9.783, 6.769, 18.56], [7.95, 0.179, 20.392], [2.362, 5.79, 16.71], [6.304, 5.609, 16.721], [9.699, 7.917, 22.149], [0.904, 8.316, 18.145], [1.023, 7.2, 16.512], [7.951, 3.962, 21.779], [6.255, 1.511, 18.549], [9.699, 5.111, 22.208], [2.691, 1.608, 18.59], [0.95, 3.96, 21.786], [8.105, 4.374, 16.498], [6.198, 2.671, 22.151], [6.365, 6.808, 14.88], [0.95, 0.177, 20.391], [0.952, 5.426, 20.392], [2.698, 2.671, 22.156], [9.702, 6.545, 20.679], [4.441, 7.956, 20.197], [3.582, 2.241, 14.185], [4.449, 5.43, 20.392], [9.367, 6.083, 14.711], [2.656, 8.48, 14.32], [6.662, 5.235, 13.466], [9.647, 0.228, 13.392], [9.716, 9.344, 18.144], [0.005, 3.551, 14.449], [8.382, 2.529, 12.433], [2.654, 4.552, 15.037], [3.535, 3.152, 15.549], [7.847, 1.062, 13.474], [9.474, 5.365, 17.372], [3.018, 0.372, 17.053], [4.545, 9.287, 16.375], [5.052, 4.034, 15.986], [7.523, 1.66, 16.351], [8.055, 2.585, 14.829], [10.246, 8.846, 14.58], [6.373, 8.319, 11.848]]}, "run_times": ["melt and quench of 2 cells with the learned potential PET-MAD, 64 runs (160 atoms): 2,052 to 5,844 s each on 4 vCPUs (AMD EPYC, Intel Xeon).", "r²SCAN relaxation, 127 runs (160 atoms): 99 to 671 s each on 16 vCPUs (AMD EPYC, Intel Xeon).", "HSE06 single point, 4 runs (160 atoms): 463 to 882 s each on 16 vCPUs (AMD EPYC, Intel Xeon)."]}